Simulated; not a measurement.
{"formula": "Ho3CuGeS7", "space_group": "P6_3", "property": "refractive index and optical absorption", "method": {"name": "r²SCAN by independent particles, moved to HSE06's gap, without excitons, local fields, phonons or spin–orbit coupling", "program": "our DFT code"}, "notes": ["The 4f electrons of Ho are held in the core, so every transition from or to them is missing, and the real crystal can absorb light below these onsets.", "The onsets share the error of HSE06's gap. In our tests on 80 compounds of Cu or Ag, HSE06 missed the measured gap by 0.35 eV on average, and was usually too narrow.", "Coordinates of k are in the reciprocal axes of the conventional cell.", "The remaining notes are on the crystal's structure and ground state.", "Ho is calculated as trivalent, with its 4f electrons held in the core, so their moment and levels are left out. Its PAW file is pslibrary's, regenerated with an added f projector that was set by agreement with VASP.", "r²SCAN puts Cu's and Ag's filled d levels too high, so such a compound's gap is typically 0.6 to 1.1 eV too narrow, and can close."], "values": {"refractive_index_at_long_wavelengths": 2.6, "electronic_permittivity": 6.76, "refractive_index_at_589_nm": 2.76, "refractive_index_at_589_nm_by_polarisation": {"across c": 2.78, "along c": 2.71}, "birefringence_at_long_wavelengths": 0.043, "birefringence_at_589_nm": 0.062, "abbe_number": 13, "onset_of_direct_absorption_at_1_per_μm_eV": 3.09, "onset_above_band_gap_eV": 0.28, "onset_of_direct_absorption_at_10_per_μm_eV": 3.58, "direct_absorption_at_589_nm_per_μm": 0, "efficiency_of_an_ideal_solar_cell_0.5_μm_thick_by_direct_absorption_percent": 3.6}, "structure": {"cell": {"a": 9.761, "c": 5.861}, "sites": [["Ho", "6c", 0.1385, 0.3588, 0], ["Cu", "2a", 0, 0, 0.4235], ["Ge", "2b", "1/3", "2/3", 0.5808], ["S", "2b", "1/3", "2/3", 0.2062], ["S", "6c", 0.0971, 0.5751, 0.7412], ["S", "6c", 0.1042, 0.2598, 0.4477]], "relaxed_in": "r²SCAN", "starting_structure": "a calculated one from the Materials Project"}, "ground_state": {"method": "r²SCAN", "program": "our DFT code", "energy_above_hull_meV_per_atom": 0, "magnetic_order_without_4f_moments": "none"}, "notes_on_the_results": {"notes": ["Every transition is moved up by 0.72 eV, which makes the least direct gap 2.81 eV, as in HSE06. That is also its band gap.", "The transition across r²SCAN's least direct gap, at a point near k = (0, 0, 0.33), is forbidden or nearly so: its Kane energy 2|p|²/m is under 0.01 eV. The first transition at that point whose mean Kane energy is 1 eV or more lies 1.24 eV higher.", "Some polarisation reaches 1 per μm at 3.05 eV, and at 3.30 eV all of them do, a spread of 0.25 eV. By axis, it is first reached at 3.05 eV across c and 3.30 eV along c.", "Up to 10 eV, the mean ε₂, smoothed, has a peak of 10 at 6.8 eV.", "Sunlight (AM1.5G) offers 3.0 mA/cm² above the band gap of 2.81 eV, of which a film 500 nm thick on a mirror, with no reflection at its front, absorbs 1.6. With only the radiative loss of a perfect absorber with that gap, a film's efficiency would be 3.6%."], "on_the_method": {"known_error": "We have no test with 4f electrons held in the core, and in our tests on 54 other crystals with direct gaps over 1.2 eV, it missed the refractive index measured below the gap by 3% on average."}}, "run_times": {"this_property": ["Our DFT code, HSE06 single point with band energies (24 atoms, 36 k-points, bands at 3 k-points): 5.4 min on 16 vCPUs (AMD EPYC).", "Our DFT code, r²SCAN single point with independent-particle optics, 2 runs (24 atoms, 45 k-points): 54 s (1 k-point for the optics, 69 empty bands) and 13 min (123 empty bands) on 4 vCPUs (AMD EPYC).", "Together these used 2.4 vCPU-hours."]}}